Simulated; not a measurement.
{"formula": "K2CaCl6", "space_group": "C2/m", "property": "Bader charges", "method": {"name": "r²SCAN+rVV10, with Bader's analysis of the density", "program": "our DFT code", "known_error": "In our tests on over 100 crystals, our DFT code's and VASP's mean charges of an element differed by 0.01 e in the median, and by about 0.3 e at most, in perchlorates, where our DFT code's match a calculation with all the electrons."}, "notes": ["Sites are numbered by element in the order of the structure's list, and are given only where an element's atoms differ by 0.05 e or more.", "A Bader charge is not an oxidation state: in a salt it's usually smaller, and in an alloy it also counts how the atoms share the space.", "Our own script averages the atoms' charges, and gives any maximum of the density on a bond between two like atoms of a non-metal or metalloid to those atoms.", "The remaining notes are on the crystal's structure and ground state.", "The gap of a halide in r²SCAN+rVV10 is typically 25 to 35% too narrow, by our tests."], "values": {"mean_charges_e": {"K": 0.86, "Ca": 1.61, "Cl": -0.56}, "charges_of_unlike_sites_e": {"Cl1": -0.82, "Cl2": -0.73, "Cl3": -0.12}, "mean_basin_volumes_Å3": {"K": 21.6, "Ca": 13.7, "Cl": 33.1}}, "structure": {"cell": {"a": 14.447, "b": 4.283, "c": 9.209, "beta": 115.95}, "sites": [["K", "4i", 0.2075, 0, 0.6845], ["Ca", "2a", 0, 0, 0], ["Cl", "4i", 0.1437, 0, 0.3088], ["Cl", "4i", 0.3863, 0, 0.0415], ["Cl", "4i", 0.4677, 0, 0.3734]], "relaxed_in": "r²SCAN+rVV10", "starting_structure": "a calculated one from the Alexandria database"}, "ground_state": {"method": "r²SCAN+rVV10", "program": "our DFT code", "energy_above_hull_meV_per_atom": 61, "magnetic_order": "none"}, "run_times": {"this_property": ["Our DFT code, r²SCAN+rVV10 single point with Bader charges (9 atoms, 189 k-points): 9 s on 16 vCPUs (Intel Xeon)."]}}